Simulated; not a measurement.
{"material": "amorphous Si₉₄Al₆ oxynitride with 81% N", "family": "silicate glasses and oxynitrides", "design": {"base": "Si", "second": "Al", "second_percent": 6, "third": null, "third_percent": 0, "fourth": null, "fourth_percent": 0, "nitrogen": 81}, "nominal_atomic_percent": {"Al": 2.5, "N": 47.28, "O": 11.09, "Si": 39.13}, "method": "The learned potential PET-MAD-S 1.6 cooled 6 melts of about 100 atoms (starting temperature 3900 to 4300 K) at 85 to 94 K/ps, with its pressure corrected to DFT's, to 45% of their starting temperature, and then to 300 K in a few ps. r²SCAN+rVV10 then relaxed each glass's atoms and volume at 0 K. Springs kept the hot anions from pairing. So fast a quench leaves more disorder than a real glass has, and the composition may really crystallise or unmix. VASP then calculated the cells in r²SCAN+rVV10 at one k-point, without spin. A cell counts as relaxed if no force is over 0.15 eV/Å. A learned potential proposes how the ions follow a strain or a field, and directions in which it slides are pinned. That can leave one cell's modulus a fifth too high. The moduli are Voigt's averages, an upper bound. Neighbours are counted within 1.32 times the cation's usual distance to its three nearest anions, and their means are over the cations. The mean bond length averages each kind of bond's median. The formation energy is from the elements' crystals and molecules, whose runs had their own cutoff and k-meshes, with no correction. The electrons' responses are plain r²SCAN's. The spectrum is of independent electrons on a finer mesh, with the empty bands raised by HSE06's shift. Tauc's line is fitted where α is 30,000 to 200,000 per cm, and no gap is given where it ends well below the cells' lowest transitions. The index is at 633 nm, from ε∞ in a finite field, with that spectrum's dispersion.", "check_against_measurements": {"summary": "Against measurements on dense films and bulk glasses of oxides and oxynitrides, this method's mean error, and its root-mean-square error in a change, were: density 1% low and 5% (45 cases); Young's modulus 18% low and 21% (29 cases); index 1% high and 3% (34 cases); dielectric constant κ 3% low and 37% (76 cases); Tauc gap 13% low and 23% (31 cases, and 1 with no value). Over amorphous materials of all sorts, they were 1% high and 2% for 50 bond lengths, and 1% high and 13% for 53 coordination numbers. No formation energy or thermal conductivity was compared.", "properties": {"density": {"bar": "met", "least_change_taken_as_resolved": "12%"}, "Young's modulus": {"bar": "missed, with an error in a change of 21% (23% among films), against a bar of 11% and 64% for predicting no change", "least_change_taken_as_resolved": "26%"}, "refractive index": {"bar": "missed, with an error in a change of 4.1% among films, against a bar of 3.5% and 19% for predicting no change", "least_change_taken_as_resolved": "7%"}, "dielectric constant κ": {"bar": "missed, with an error in a change of 37% (45% among films), against a bar of 15% and 90% for predicting no change", "least_change_taken_as_resolved": "45%"}, "Tauc gap": {"bar": "missed, with an error in a change of 23%, against a bar of 9% and 39% for predicting no change", "least_change_taken_as_resolved": "26%"}, "mean bond length": {"bar": "missed, with an error in a change of 2.7% among films, against a bar of 2% and 22% for predicting no change", "least_change_taken_as_resolved": "4%"}, "mean coordination number": {"bar": "missed, with an error in a change of 13% (15% among films), against a bar of 10% and 69% for predicting no change", "least_change_taken_as_resolved": "17%"}}}, "density_g_per_cm3": {"mean": 2.955, "standard_error": 0.034, "cells": 6}, "youngs_modulus_gpa": {"mean": 220.382, "standard_error": 4.915, "cells": 6}, "refractive_index": {"mean": 1.954, "standard_error": 0.014, "cells": 4}, "static_dielectric_constant": {"mean": 8.064, "standard_error": 0.371, "cells": 4}, "tauc_gap_ev": {"mean": 4.726, "standard_error": 0.061, "cells": 4}, "mean_coordination": {"mean": 4.048, "standard_error": 0.016, "cells": 6}, "mean_bond_length_angstrom": {"mean": 1.735, "standard_error": 0.001, "cells": 6}, "formation_energy_ev_per_atom": {"mean": -1.381, "standard_error": 0.012, "cells": 6}, "reuss_lower_bound_on_youngs_modulus_gpa": 210.351, "neighbours": {"Al": {"N": {"number": 3.667, "median_distance_angstrom": 1.88}, "O": {"number": 0.467, "median_distance_angstrom": 1.892}}, "N": {"Al": {"number": 0.193, "median_distance_angstrom": 1.88}, "Si": {"number": 2.877, "median_distance_angstrom": 1.74}}, "O": {"Al": {"number": 0.104, "median_distance_angstrom": 1.892}, "Si": {"number": 2.0, "median_distance_angstrom": 1.639}}, "Si": {"N": {"number": 3.475, "median_distance_angstrom": 1.74}, "O": {"number": 0.568, "median_distance_angstrom": 1.639}}}, "spectrum": {"note": "Near and below the gap it includes the defect states that so fast a quench leaves.", "photon_energy_ev": [3.7, 4.2, 4.7, 5.2, 5.7, 6.2, 6.7, 7.2, 7.7], "epsilon_2": [0.015, 0.013, 0.035, 0.169, 0.348, 0.703, 1.216, 1.745, 2.347]}, "notes_on_the_results": {"remarks": ["HSE06's highest filled and lowest empty levels at Γ, which may be a defect's, lie 3.41, 4.57, 4.24, 4.47 eV apart in the cells. It puts the six levels on each side of the gap 0.93 eV further apart, on average, than r²SCAN does.", "Tauc's line is fitted to the cells' mean r²SCAN spectrum of independent electrons, raised by that much, where α is 30,000 to 200,000 cm⁻¹. α first reaches 10,000 cm⁻¹ at 4.95 eV and 100,000 cm⁻¹ at 6.30 eV.", "The cells' own indices are 1.911, 1.963, 1.969, 1.971, and those cells' mean density is 2.973 g/cm³."]}, "run_times": ["melt and quench on the learned potential PET-MAD-S 1.6 (with VASP's single points, to correct its pressure), 6 runs (96 to 103 atoms): 6,168 to 6,521 s each on 4 vCPUs (AMD EPYC).", "r²SCAN+rVV10 relaxation in VASP, 6 runs (96 to 103 atoms): 171 to 472 s each on 16 vCPUs (AMD EPYC, Intel Xeon).", "r²SCAN response to a field in VASP, 4 runs (96 to 103 atoms): 891 to 1,230 s each on 16 vCPUs (AMD EPYC).", "r²SCAN+rVV10 force constants in VASP, 4 runs (96 to 103 atoms): 361 to 569 s each on 16 vCPUs (AMD EPYC, Intel Xeon).", "r²SCAN+rVV10 elastic constants in VASP, 6 runs (96 to 103 atoms): 626 to 773 s each on 16 vCPUs (AMD EPYC, Intel Xeon).", "HSE06 levels in VASP, 4 runs (96 to 103 atoms): 86 to 145 s each on 16 vCPUs (AMD EPYC, Intel Xeon).", "r²SCAN optical spectrum in VASP, 4 runs (96 to 103 atoms): 323 to 638 s each on 16 vCPUs (AMD EPYC, Intel Xeon)."]}